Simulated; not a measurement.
{"formula": "Cs3RbAg2Sb2", "space_group": "Pm", "property": "Mössbauer parameters", "of": {"nucleus": "121Sb"}, "method": {"name": "r²SCAN+rVV10", "program": "dft", "known_error": "In our tests its isomer shifts missed 16 measured ones by 0.5 mm/s on average, and its quadrupole couplings missed 83 measured ones of various elements, three of them Sb's, by 10% in the median."}, "notes": ["The parameters are for atoms at rest. Velocities are for the γ ray of 37.13 keV. The coupling is eQVzz, for the ground level's tabulated quadrupole moment Q of −543 mb (Stone, IAEA, INDC(NDS)-0833, 2021). A site's number counts its element's sites in the structure's order.", "The isomer shift is against InSb, from the density at the nucleus by a straight line that is fitted to the measured shifts of 16 sites. In our tests that line put InSb itself at +0.47 mm/s, and not at zero. How well it ranks similar crystals hasn't been tested.", "Spin–orbit coupling is left out, which can move the gradients at and beside Sb. In our tests it moved some heavy elements' by next to nothing, and Bi's in Bi₂Se₃ by over half.", "Where the asymmetry is near 1, the signs and Vzz's axis say little.", "The remaining notes are on the crystal's structure and ground state.", "The gap in r²SCAN+rVV10 is typically 20 to 30% too narrow, by our tests."], "values": {"sites": {"Sb1": {"isomer_shift_mm_per_s": 1.0, "quadrupole_coupling_mm_per_s": 5.16, "Vzz_1e21_V_per_m2": -11.8, "asymmetry": 0.4, "Vzz_axis": "at 87° to its shortest bond (to Ag)"}, "Sb2": {"isomer_shift_mm_per_s": 1.0, "quadrupole_coupling_mm_per_s": 3.49, "Vzz_1e21_V_per_m2": -7.97, "asymmetry": 0.96, "Vzz_axis": "at 82° to its shortest bond (to Ag)"}}, "mean_isomer_shift_mm_per_s": 1.0}, "structure": {"cell": {"a": 6.819, "b": 6.637, "c": 7.369, "beta": 106.95}, "sites": [["Cs", "1a", 0, 0, 0], ["Cs", "1a", 0.3551, 0, 0.6737], ["Cs", "1b", 0.0725, 0.5, 0.347], ["Rb", "1b", 0.725, 0.5, 0.6713], ["Ag", "2c", 0.5347, 0.2467, 0.1782], ["Sb", "1a", 0.7811, 0, 0.4342], ["Sb", "1b", 0.3042, 0.5, 0.9175]], "relaxed_in": "r²SCAN+rVV10", "starting_structure": "a calculated one from the Open Quantum Materials Database"}, "ground_state": {"method": "r²SCAN+rVV10", "program": "dft", "energy_above_hull_meV_per_atom": 4, "magnetic_order": "none"}, "notes_on_the_results": {"notes": ["By Löwdin's projections, Sb1's valence shell holds 1.63 s and 4.11 p electrons, of which the p orbital along the axis of Vzz holds 1.43 electrons, and the two across it 1.34 each on average; Sb2's valence shell holds 1.64 s and 4.12 p electrons, of which the p orbital along the axis of Vzz holds 1.45 electrons, and the two across it 1.33 each on average. These counts move charge from anions to cations, so they compare only between sites with like neighbours, and to about 0.03 electron. In our tests an imbalance of under 0.2 electron followed the gradient poorly. In a few test crystals an s electron was worth about −19 mm/s of shift, and a p electron +1."]}, "run_times": {"this_property": ["r²SCAN+rVV10 single point with electric field gradients (8 atoms, 120 k-points): 22 s on 4 vCPUs (AMD EPYC).", "r²SCAN+rVV10 single point (8 atoms, 120 k-points): 76 s on 4 vCPUs (Intel Xeon).", "Together these used 6.5 vCPU-minutes."]}}